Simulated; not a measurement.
{"formula": "CuIrS2", "space_group": "P2/m", "property": "electric field gradients and quadrupole couplings", "method": {"name": "r²SCAN", "program": "dft", "known_error": "These runs use's own PAW data, which differ from the ground state's."}, "notes": ["The gradients are for atoms at rest. Vzz is the tensor's principal value of largest size. A coupling is the size of eQVzz/h, for the isotope's tabulated quadrupole moment Q (Stone, IAEA, INDC(NDS)-0833, 2021). A site's number counts its element's sites in the structure's order.", "Spin–orbit coupling is left out, which can move the gradients at and beside Ir. In our tests it moved some heavy elements' by next to nothing, and Bi's in Bi₂Se₃ by over half.", "The remaining notes are on the crystal's structure and ground state.", "r²SCAN puts Cu's and Ag's filled d levels too high, so such a compound's gap is typically 0.6 to 1.1 eV too narrow, and can close."], "caution": "Some of these results are doubtful; see the notes after them.", "structure": {"cell": {"a": 6.173, "b": 3.582, "c": 6.281, "beta": 104.88}, "sites": [["Cu", "2m", 0.4442, 0, 0.1964], ["Ir", "1a", 0, 0, 0], ["Ir", "1f", 0, 0.5, 0.5], ["S", "2m", 0.193, 0, 0.7156], ["S", "2n", 0.2054, 0.5, 0.2269]], "relaxed_in": "r²SCAN", "starting_structure": "a calculated one from the Alexandria database"}, "values": {"sites": {"Cu": {"Vzz_1e21_V_per_m2": 7.32, "asymmetry": 0.68, "isotope": "63Cu", "quadrupole_coupling_size_MHz": 39.0, "highest_NQR_line_MHz": 20.9}, "Ir1": {"Vzz_1e21_V_per_m2": 11.9, "asymmetry": 0.92, "Vzz_axis": "at 79° to its shortest bond (to S)", "isotope": "191Ir", "quadrupole_coupling_size_MHz": 235, "highest_NQR_line_MHz": 133}, "Ir2": {"Vzz_1e21_V_per_m2": 12.0, "asymmetry": 0.34, "Vzz_axis": "at 65° to its shortest bond (to S)", "isotope": "191Ir", "quadrupole_coupling_size_MHz": 237, "highest_NQR_line_MHz": 121}, "S1": {"Vzz_1e21_V_per_m2": 2.04, "asymmetry": 0.69, "isotope": "33S", "quadrupole_coupling_size_MHz": 3.42, "highest_NQR_line_MHz": 1.84}, "S2": {"Vzz_1e21_V_per_m2": -4.98, "asymmetry": 0.65, "isotope": "33S", "quadrupole_coupling_size_MHz": 8.35, "highest_NQR_line_MHz": 4.46}}}, "ground_state": {"method": "r²SCAN", "program": "dft", "energy_above_hull_meV_per_atom": 87, "magnetic_order": "none"}, "notes_on_the_results": {"notes": ["By Löwdin's projections in the DFT code, Ir1's d orbitals hold 7.90 electrons, and dxy + dx²−y² − (dxz + dyz)/2 − dz² is −0.02, with z along the axis of Vzz; Ir2's d orbitals hold 7.86 electrons, and dxy + dx²−y² − (dxz + dyz)/2 − dz² is −0.05, with z along the axis of Vzz. These counts move charge from anions to cations, so they compare only between sites with like neighbours, and to about 0.03 electron. A positive imbalance makes Vzz more positive, but uneven p orbitals, which aren't counted, often outweigh it.", "The gradient at Ir1 and Ir2 is less sure than the known error says.", "Where the asymmetry is near 1, Vzz's sign and axis say little."]}, "run_times": {"this_property": ["r²SCAN single point with electric field gradients (8 atoms, 294 k-points): 11 s on 4 vCPUs (Intel Xeon).", "r²SCAN single point (8 atoms, 294 k-points): 33 s on 4 vCPUs (Intel Xeon).", "Together these used 2.9 vCPU-minutes."]}}